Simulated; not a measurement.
{"step": "Ti(CH3CH(CH3)O)(CH3C(CH3)O)* → Ti(CH3CH(CH3)O)* + CH3C(CH3)O*", "face": "Al₃Ti(110)", "about": "Part of a network of reactions for the thermal atomic layer deposition of Al3Ti on itself. The slab was cut from the crystal at rev-vdW-DF2's lattice (a = 3.833, c = 8.610 Å), and is 8.1 Å thick, with its lowest 57% of atoms held and Al outermost. In rev-vdW-DF2 it had the lowest surface energy of 23 endings of 9 low-index faces that aren't polar, each in its smallest cell, at chemical potentials midway between those of the film's equilibria with its two neighbouring solids. In rev-vdW-DF2's tests of this slab with Cl, CO and an adatom, a finer k-mesh than the energies' moved an energy of adsorption by up to 0.03 eV (1.9%), a wider cell (where the site was the same) by 0.007 eV (0.5%), and more held layers by 0.07 eV (4.5%), where the percentages are of those energies' mean size.", "method": "Plane-wave PAW DFT in our DFT code. rev-vdW-DF2 made the structures and vibrations, from starts that learned potentials proposed, and r²SCAN+rVV10, optB88-vdW and RPBE are single points on those structures. optB88-vdW is close kin to rev-vdW-DF2, so their agreement shows little, and RPBE has no dispersion, so it binds large fragments too weakly. A star marks what is adsorbed. Each fragment is alone in its cell on a clean face, where a film that grows is crowded and rough. Energies are electronic, with no zero-point energy unless they say so. The slab is Al66Ti18, with its lowest 48 atoms held, in a cell of 1.40 nm² by 27.5 Å, with a dipole correction. Its k-mesh is 2×2 shifted for structures and 3×3 shifted for energies, which are extrapolated from a Gaussian smearing of 0.2 eV. Each energy had a search for lower electronic states. rev-vdW-DF2's also tested for a magnet, and the other methods have spin only where it found one. Wavenumbers are with the slab held still, so by the reduced mass the stretch of a bond to one of its atoms is too low, by up to about half where that atom is much the lighter. Reactants and products are each at their lowest found, and apart, from runs that aren't among those timed here. Atoms count as bonded within 1.22 times the sum of their covalent radii plus 0.1 Å, and hollows of different stacking aren't told apart.", "search": "The learned potential PET-MAD began 18 scans and 40 guesses with the bonds half made, and refined the lowest, which it also tried at 24 other places. Another learned potential climbed from 32 copies of the lowest tops. DFT tried 4 of the lowest paths, and a lower one may exist. Moves between sites and conformers are taken to be faster than the step. One calculator jumped between all these structures, which is the likely cause of any warning on its trajectory's energy.", "known_errors": ["Against 15 barriers of small molecules on Ru, Rh, Ir and NiAl, derived from measurements (three are those of functionals that match molecular beams, one of them RPBE), the mean absolute error was 0.41 eV (46% of the mean size) in rev-vdW-DF2, 0.50 (55%) in r²SCAN+rVV10, 0.35 (39%) in optB88-vdW and 0.16 (18%) in RPBE. On average rev-vdW-DF2 put the 7 from the gas 0.56 eV (77%) too low, the 5 splittings on the surface 0.29 eV (31%) too low and the 3 recombinations 0.28 eV (22%) too high. In rev-vdW-DF2, 29 differences between them of over 0.2 eV (0.87 on average) were 58% off, and 86% had the right sign. So rev-vdW-DF2 missed our pass mark (0.2 eV and 25%, with differences under 50% off and 85% right in sign). RPBE met it. Trends between faces are barely tested. No measured case had a halogen, a precursor or a large ligand, or was on Mo or a silicide.", "In all 26 whole reactions that were checked against tabulated enthalpies (of metal halides, carbonyls and RuO₄), all four methods put the way from the gaseous precursor to the film too far uphill, by a mean 1.6 to 1.9 eV a molecule (47% to 57% of the mean size). Their spread doesn't show this error, and how it's shared among the steps is unknown.", "A random 162 steps were searched again on PET-MAD alone, about three times as hard and from another seed. In rev-vdW-DF2 its top was over 0.1 eV lower (about 14% of a typical barrier) in 24, and that much higher in 11. Only 10 of the lower ones were converged saddles that lead to the products, and those were at most 0.5 eV lower.", "As a test of the program alone, VASP made r²SCAN+rVV10 single points on the same structures for 1099 steps of smaller fragments without spin. Its barriers differed from our DFT code's by a mean 0.004 eV (0.6% of their mean size), and by at most 0.03."], "outcome": "The top is a saddle that was converged on DFT's forces, with a negative curvature along its mode. DFT relaxations from its two sides gave the structures before and after it. Those could stop at 0.05 eV/Å, so either may be a shelf and no true minimum.", "top_above_the_reactants_eV": {"rev-vdW-DF2": 1.35, "r²SCAN+rVV10": 1.37, "optB88-vdW": 1.34, "RPBE": 1.27, "range": "0.10 eV, 8% of their mean size (0.03 eV without RPBE)"}, "reaction_energy_eV": {"rev-vdW-DF2": 1.06, "r²SCAN+rVV10": 1.04, "optB88-vdW": 1.07, "RPBE": 0.85, "range": "0.22 eV, 22% of their mean size (0.03 eV without RPBE)", "signs": "agree"}, "rates": {"about": "By transition-state theory, at kT/h over the highest in free energy of the top and the two sides, with no tunnelling, diffusion or count of equivalent paths. Where two fragments meet, a constant is per site, and is to be multiplied by both coverages. The adsorbate's atoms vibrate harmonically on a rigid slab, with imaginary modes and those under 50 cm⁻¹ raised to that, which understates the entropy of what is loosely bound.", "°C": [200, 300, 400], "forward": {"rev-vdW-DF2_zero_point_change_to_the_top_eV": 0.0, "rev-vdW-DF2_prefactor_over_the_top_at_300_°C_per_s": "5.6e+12", "log10_rate_constant_per_s": {"rev-vdW-DF2": [-1.7, 0.9, 2.6], "r²SCAN+rVV10": [-1.9, 0.7, 2.5], "optB88-vdW": [-1.5, 1.0, 2.7], "RPBE": [-0.8, 1.6, 3.3], "range": [1.1, 0.9, 0.8], "range_without_RPBE": [0.4, 0.3, 0.2]}}, "backward": {"rev-vdW-DF2_zero_point_change_to_the_top_eV": 0.0, "rev-vdW-DF2_prefactor_over_the_top_at_300_°C_per_s": "1.4e+12", "log10_rate_constant_per_s": {"rev-vdW-DF2": [9.0, 9.6, 10.0], "r²SCAN+rVV10": [8.6, 9.2, 9.7], "optB88-vdW": [9.3, 9.8, 10.1], "RPBE": [7.7, 8.5, 9.0], "range": [1.6, 1.3, 1.1], "range_without_RPBE": [0.7, 0.6, 0.4]}}}, "in_rev-vdW-DF2": {"apart": {"Ti(CH3CH(CH3)O)(CH3C(CH3)O)*": "Ti to 4 Al and 1 Ti; O to 1 Al (×2); C to 1 Al", "Ti(CH3CH(CH3)O)*": "Ti to 5 Al", "CH3C(CH3)O*": "C to 1 Al; O to 1 Al and 1 Ti"}, "along_the_path": {"before": {"eV_against_the_top_on_the_structures_mesh": -1.05, "parting_Ti1–O22_Å": 2.02, "bonded": "Ti to 5 Al and 1 Ti; C to 1 Al; O to 1 Al and 1 Ti"}, "top": {"eV_against_the_top_on_the_structures_mesh": 0.0, "parting_Ti1–O22_Å": 3.87, "bonded": "Ti to 3 Al and 1 Ti; C to 1 Al; O to 1 Al and 1 Ti"}, "after": {"eV_against_the_top_on_the_structures_mesh": -0.12, "parting_Ti1–O22_Å": 5.04, "bonded": "Ti to 4 Al and 1 Ti; C to 1 Al; O to 1 Al and 1 Ti"}}, "at_the_top": {"bonds_to_the_slab_Å": {"Ti1–Al(s)": [2.63, 2.63, 2.83], "Ti1–Ti(s)": [2.83], "C17–Al(s)": [2.01], "O22–Al(s)": [1.8], "O22–Ti(s)": [2.22]}, "own_bonds_Å": {"C2–C6": 1.52, "C6–C8": 1.52, "Ti1–O12": 1.79, "C6–O12": 1.42, "C13–C17": 1.51, "C17–C18": 1.52, "C17–O22": 1.5}, "bader_charge_e": "not given, as its basins were doubtful", "work_function_eV": {"clean": 4.3, "with_it": 3.8}, "d_band_centre_of_the_bonded_atoms_when_clean_eV": 1.23, "moment_of_the_cell_μB": 0.79, "largest_move_of_a_slab_atom_Å": 0.45, "wavenumbers_cm-1": "42 45 51 72 98 105 131 136 153 159 166 215 223 233 242 272 279 290 339 415 437 454 507 551 564 744 841 896 899 909 916 969 997 1061 1112 1118 1142 1147 1154 1307 1309 1336 1342 1353 1358 1409 1415 1426 1429 1431 1437 1438 1454 2877 2888 2889 2931 2936 2943 2952 2987 3003 3007 3014 3019 3020", "structure_Å": "Ti1 0.00 0.00 1.21; C2 1.95 -1.46 4.23; H3 2.53 -1.55 5.16; H4 1.18 -2.25 4.22; H5 2.62 -1.64 3.37; C6 1.31 -0.08 4.11; H7 0.60 0.06 4.96; C8 2.33 1.05 4.12; H9 2.91 1.04 5.05; H10 1.82 2.02 4.04; H11 3.02 0.94 3.27; O12 0.54 -0.02 2.92; C13 -5.29 -0.53 2.59; H14 -5.98 -0.94 3.34; H15 -5.85 0.19 1.97; H16 -4.49 0.02 3.13; C17 -4.70 -1.66 1.77; C18 -3.98 -2.64 2.68; H19 -3.51 -3.47 2.12; H20 -4.69 -3.09 3.39; H21 -3.19 -2.13 3.27; O22 -3.70 -1.06 0.83; Ti(s) 1.31 0.02 -1.30; Al(s) -1.37 0.03 -1.26; Al(s) -0.04 -2.34 0.00; Al(s) -0.10 2.34 0.01; Al(s) -5.77 -2.39 0.23; Ti(s) -4.09 -0.04 -1.11; Al(s) -2.54 -2.16 -0.01"}}, "doubts": ["Some of these results are doubtful; see the notes after them."], "notes_on_the_results": {"doubts": ["Ti(CH3CH(CH3)O)(CH3C(CH3)O)* has a moment in r²SCAN+rVV10 that differs from rev-vdW-DF2's by over 2 μB, so that energy may include the slab's own magnetism.", "Ti(CH3CH(CH3)O)(CH3C(CH3)O)* had the program's warning on its electronic state: unconfirmed state.", "On a rigid slab the saddle has no imaginary mode, so its lowest one is left out of the rates."]}, "run_times": ["a search for a fragment's poses with the learned potential PET-MAD (106 atoms): 799 s on 16 vCPUs (AMD EPYC).", "a search for a step's saddles with the learned potential PET-MAD (106 atoms): 1,323 s on 16 vCPUs (AMD EPYC).", "rev-vdW-DF2 search for a saddle and its ends in our DFT code, with the learned potential PET-MAD choosing the steps, 2 runs (106 atoms): 1,635 to 2,876 s each on 16 vCPUs (Intel Xeon).", "rev-vdW-DF2 relaxation of a slab in our DFT code (84 atoms): 22 s on 16 vCPUs (AMD EPYC).", "rev-vdW-DF2 single point on a slab in our DFT code, with a search for lower electronic states, 2 runs (84 atoms): 15 to 220 s each on 16 vCPUs (AMD EPYC).", "r²SCAN+rVV10 single point on a slab in our DFT code, with a search for lower electronic states (84 atoms): 85 s on 16 vCPUs (AMD EPYC).", "optB88-vdW single point on a slab in our DFT code, with a search for lower electronic states (84 atoms): 29 s on 16 vCPUs (AMD EPYC).", "RPBE single point on a slab in our DFT code, with a search for lower electronic states (84 atoms): 21 s on 16 vCPUs (AMD EPYC).", "searches for saddles and their ends with a learned potential, and not DFT (106 atoms): 11 s on one shared H100.", "rev-vdW-DF2 single point on a slab in our DFT code, with a search for lower electronic states (106 atoms): 203 s on 32 vCPUs (AMD EPYC).", "r²SCAN+rVV10 single point on a slab in our DFT code, with a search for lower electronic states (106 atoms): 1,759 s on 32 vCPUs (Intel Xeon).", "optB88-vdW single point on a slab in our DFT code, with a search for lower electronic states (106 atoms): 135 s on 32 vCPUs (AMD EPYC).", "RPBE single point on a slab in our DFT code, with a search for lower electronic states (106 atoms): 192 s on 32 vCPUs (Intel Xeon).", "rev-vdW-DF2 force constants of an adsorbate by finite differences in our DFT code, 4 runs (106 atoms): 899 to 1,696 s each on 16 vCPUs (AMD EPYC, Intel Xeon)."]}